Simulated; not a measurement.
{"formula": "Sc6ZnAl5", "space_group": "Cmmm", "property": "relaxed structure and formation energy", "method": {"name": "r²SCAN", "program": "dft", "known_error": "On alloys and other crystals with few anions or none in our tests, it missed measured formation enthalpies by 0.05 eV per atom and volumes by 1.5% on average. Its competing phases and elements may have used any of our builds. Put on one zero, their energies agreed within 0.13 meV per atom in nine of ten, but about one magnetic run in fifty ended in another state."}, "notes": ["A learned potential took the relaxation's first steps, and DFT finished it. No distortion of lower symmetry was looked for, except any that an order of spins or orbitals brings, so the crystal may be unstable against one.", "The hull is built from a list of measured and predicted phases of these elements, in the same method. Most of those were relaxed by a learned potential and then loosely by DFT, which in a few left the potential's cell as it was.", "In our tests the cohesive energies of 22 transition metals missed by 0.4 eV per atom on average, and a compound carries its elements' errors in proportion.", "The states at the Fermi level are averaged over about 0.1 eV.", "A label such as Sc1 counts that element's sites, in the structure's order.", "The formation energy is relative to hcp Sc (ferromagnetic in r²SCAN, unlike the real metal; the moments lower that metal by about 40 meV per Sc atom), hcp Zn and fcc Al.", "Our list of phases has no other structure of this formula, so none was compared."], "structure": {"cell": {"a": 4.758, "b": 14.28, "c": 6.733}, "sites": [["Sc", "4k", 0, 0, 0.2458], ["Sc", "8n", 0, 0.3355, 0.2482], ["Zn", "2b", 0.5, 0, 0], ["Al", "2c", 0.5, 0, 0.5], ["Al", "4i", 0, 0.1676, 0], ["Al", "4j", 0, 0.1679, 0.5]], "relaxed_in": "r²SCAN", "before_relaxation": {"source": "a calculated one from the Alexandria database", "space_group": "Cmmm", "cell": {"a": 4.784, "b": 14.366, "c": 6.71}, "sites": [["Sc", "4k", 0, 0, 0.2462], ["Sc", "8n", 0, 0.3352, 0.2484], ["Zn", "2b", 0.5, 0, 0], ["Al", "2c", 0.5, 0, 0.5], ["Al", "4i", 0, 0.1672, 0], ["Al", "4j", 0, 0.1677, 0.5]]}}, "values": {"formation_energy_eV_per_atom": -0.469, "energy_above_hull_meV_per_atom": 0, "cohesive_energy_eV_per_atom": 4.1, "band_gap_eV": 0.0, "states_at_fermi_level_per_eV_per_atom": 0.41, "unenhanced_sommerfeld_coefficient_mJ_per_K2_per_mol_of_atoms": 0.96, "density_g_per_cm3": 3.41, "volume_Å3_per_atom": 19.06, "magnetic_order": "none", "dimensions_of_bonding": 3, "is_polar": false, "nearest_neighbours_Å": {"Sc–Zn": 2.88, "Sc–Al": 2.9}, "neighbours": {"Sc1": "2 Zn at 2.90 Å, 6 Al (2 at 2.91, 2 at 2.93 and 2 at 2.95 Å) and 6 Sc (1 at 3.31, 4 at 3.34 and 1 at 3.42 Å)", "Sc2": "1 Zn at 2.88 Å, 7 Al at 2.90 to 2.93 Å and 6 Sc (3 at 3.34, 1 at 3.39 and 2 at 3.41 Å)", "Zn": "8 Sc (4 at 2.88 and 4 at 2.90 Å) [cube]", "Al1": "8 Sc (4 at 2.90 and 4 at 2.93 Å)", "Al2": "8 Sc (6 at 2.91 and 2 at 2.92 Å)", "Al3": "8 Sc (4 at 2.92, 2 at 2.93 and 2 at 2.95 Å)"}, "shortest_distances_of_other_pairs_Å": {"Al–Al": 3.34, "Zn–Al": 3.37}, "lowest_mixture_of_other_formulas": [{"formula": "ScAl", "space_group": "Pbam", "share_of_atoms": 0.5, "formation_energy_eV_per_atom": -0.479, "structure_is_from": "OQMD"}, {"formula": "Sc3ZnAl2", "space_group": "P4/mmm", "share_of_atoms": 0.5, "formation_energy_eV_per_atom": -0.458, "structure_is_from": "Alexandria"}], "energy_above_that_mixture_meV_per_atom": 0}, "notes_on_the_results": {"notes": ["The relaxed crystal is itself among the listed phases, one from Alexandria.", "No lower state came from starting with parallel spins."]}, "run_times": {"relaxation_and_ground_state": ["The learned potential PET-MAD, first guess at the structure, which DFT may not use (12 atoms): 10 s on 4 vCPUs (AMD EPYC).", "r²SCAN single point, 5 runs (12 atoms): from 10 s (144 k-points, light settings) to 18 s (144 k-points, spin-polarised, light settings) on 4 vCPUs (AMD EPYC), summing to 73 s.", "r²SCAN relaxation (12 atoms, 162 k-points, 4 steps): 10 s on 16 vCPUs (AMD EPYC).", "r²SCAN single point with band energies (12 atoms, 192 k-points, bands at 190 k-points): 12 s on 16 vCPUs (AMD EPYC).", "Together these used 11 vCPU-minutes."]}}